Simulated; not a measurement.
{"formula": "SrAuGe2", "space_group": "Cmcm", "property": "relaxed structure and formation energy", "method": {"name": "r²SCAN", "program": "our DFT code", "known_error": "On alloys and other crystals with few anions or none in our tests, it missed measured formation enthalpies by 0.05 eV per atom and volumes by 1.5% on average. Its competing phases and elements may have used any of our builds. Put on one zero, their energies agreed within 0.13 meV per atom in nine of ten, but about one magnetic run in fifty ended in another state."}, "notes": ["A learned potential took the relaxation's first steps, and DFT finished it. No distortion of lower symmetry was looked for, except any that an order of spins or orbitals brings, so the crystal may be unstable against one.", "The values with spin–orbit coupling rest on a further run, with no atom moved. All the others leave it out. In our tests on six compounds, our DFT code and VASP differed by 0.01 eV per atom on average in the coupling's effect on the formation energy.", "The hull is built from a list of measured and predicted phases of these elements, in the same method. Most of those were relaxed by a learned potential and then loosely by DFT, which in a few left the potential's cell as it was.", "In our tests the cohesive energies of 22 transition metals missed by 0.4 eV per atom on average, and a compound carries its elements' errors in proportion.", "The states at the Fermi level are averaged over about 0.1 eV.", "A label such as Ge1 counts that element's sites, in the structure's order.", "The formation energy is relative to fcc Sr (ferromagnetic in r²SCAN, unlike the real metal; the moments lower that metal by about 8 meV per Sr atom), fcc Au and diamond Ge.", "Our list of phases has no other structure of this formula, so none was compared."], "values": {"formation_energy_eV_per_atom": -0.541, "energy_above_hull_meV_per_atom": 34, "cohesive_energy_eV_per_atom": 3.79, "band_gap_eV": 0.0, "states_at_fermi_level_per_eV_per_atom": 0.35, "unenhanced_sommerfeld_coefficient_mJ_per_K2_per_mol_of_atoms": 0.83, "density_g_per_cm3": 7.77, "volume_Å3_per_atom": 22.96, "magnetic_order": "none", "formation_energy_with_spin_orbit_eV_per_atom": -0.558, "band_gap_with_spin_orbit_eV": 0.0, "states_at_fermi_level_with_spin_orbit_per_eV_per_atom": 0.36, "dimensions_of_bonding": 3, "is_polar": false, "nearest_neighbours_Å": {"Au–Ge": 2.53, "Sr–Au": 3.39}, "neighbours": {"Sr": "4 Au at 3.39 Å and 10 Ge (6 at 3.41, 2 at 3.47 and 2 at 3.56 Å)", "Au": "5 Ge (1 at 2.53, 2 at 2.62 and 2 at 2.68 Å) and 4 Sr at 3.39 Å", "Ge1": "1 Au at 2.53 Å, 2 Ge at 2.53 Å and 6 Sr (4 at 3.41 and 2 at 3.47 Å)", "Ge2": "4 Au (2 at 2.62 and 2 at 2.68 Å), 4 Ge at 3.15 Å and 4 Sr (2 at 3.41 and 2 at 3.56 Å) [distorted cuboctahedron]"}, "lowest_mixture_of_other_formulas": [{"formula": "Sr2AuGe3", "space_group": "Fmmm", "share_of_atoms": 0.5, "formation_energy_eV_per_atom": -0.722, "structure_is_from": "OQMD"}, {"formula": "SrAu2Ge2", "space_group": "I4/mmm", "share_of_atoms": 0.417, "formation_energy_eV_per_atom": -0.514, "structure_is_from": "the Materials Project"}, {"formula": "Ge", "share_of_atoms": 0.083}], "energy_above_that_mixture_meV_per_atom": 34}, "structure": {"cell": {"a": 4.582, "b": 18.535, "c": 4.326}, "sites": [["Sr", "4c", 0, 0.1052, 0.25], ["Au", "4c", 0, 0.3279, 0.25], ["Ge", "4c", 0, 0.4645, 0.25], ["Ge", "4c", 0, 0.7523, 0.25]], "relaxed_in": "r²SCAN", "before_relaxation": {"source": "a calculated one from the Alexandria database", "space_group": "Cmcm", "cell": {"a": 4.537, "b": 18.765, "c": 4.434}, "sites": [["Sr", "4c", 0, 0.105, 0.25], ["Au", "4c", 0, 0.3301, 0.25], ["Ge", "4c", 0, 0.4667, 0.25], ["Ge", "4c", 0, 0.75, 0.25]]}}, "notes_on_the_results": {"notes": ["The relaxed crystal is itself among the listed phases, one from Alexandria.", "No moments survive from a start with parallel spins."]}, "run_times": {"relaxation_and_ground_state": ["The learned potential PET-MAD, first guess at the structure, which DFT may not use (8 atoms): 9 s on 4 vCPUs (AMD EPYC).", "Our DFT code, r²SCAN single point, 4 runs (8 atoms): from 13 s (160 k-points, light settings) to 27 s (512 k-points) on 4 vCPUs (Intel Xeon), summing to 79 s.", "Our DFT code, r²SCAN relaxation, 2 runs (8 atoms, 6 steps): 11 s (192 k-points) and 21 s (512 k-points) on 16 vCPUs (Intel Xeon).", "Our DFT code, r²SCAN single point with band energies (8 atoms, 270 k-points, bands at 216 k-points): 9 s on 16 vCPUs (Intel Xeon).", "Our DFT code, r²SCAN single point with density of states (8 atoms, 100 k-points, 800-point k-mesh for the density of states): 32 s on 4 vCPUs (Intel Xeon).", "Our DFT code, r²SCAN+SOC single point with density of states (8 atoms, 100 k-points, 800-point k-mesh for the density of states): 33 s on 16 vCPUs (Intel Xeon).", "Together these used 28 vCPU-minutes."]}}